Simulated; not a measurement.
{"step": "SiN* → N* + Si*", "face": "NiSi(111)", "about": "Part of a survey of atoms and small clusters of C, B, Si and P, some with N or O, which a precursor or co-reactant might leave in the thermal atomic layer deposition of NiSi on itself. The slab was cut from the crystal at rev-vdW-DF2's lattice (a = 5.156, b = 3.364, c = 5.600 Å), and is 8.2 Å thick, with its lowest 57% of atoms held and Ni and Si outermost. In rev-vdW-DF2 it had the lowest surface energy, by only 1 to 3%, of 39 endings of 9 low-index faces that aren't polar, each in its smallest cell, at chemical potentials midway between those of the film's equilibria with its two neighbouring solids. In rev-vdW-DF2's tests of this slab with Cl, CO and an adatom, a finer k-mesh than the energies' moved an energy of adsorption by up to 0.01 eV (0.8%), a wider cell (where the site was the same) by 0.009 eV (0.7%), and more held layers by 0.03 eV (2.3%), where the percentages are of those energies' mean size.", "method": "Plane-wave PAW DFT in our DFT code. rev-vdW-DF2 made the structures and vibrations, from starts that learned potentials proposed, and r²SCAN+rVV10, optB88-vdW and RPBE are single points on those structures. optB88-vdW is close kin to rev-vdW-DF2, so their agreement shows little, and RPBE has no dispersion, so it binds large fragments too weakly. A star marks what is adsorbed. Each fragment is alone in its cell on a clean face, where a film that grows is crowded and rough. Energies are electronic, with no zero-point energy unless they say so. The slab is Ni42Si48, with its lowest 51 atoms held, in a cell of 1.16 nm² by 22.5 Å, with a dipole correction. Its k-mesh is 2×2 shifted for structures and 3×3 shifted for energies, which are extrapolated from a Gaussian smearing of 0.2 eV. Each energy had a search for lower electronic states. rev-vdW-DF2's also tested for a magnet, and the other methods have spin only where it found one. Wavenumbers are with the slab held still, so by the reduced mass the stretch of a bond to one of its atoms is too low, by up to about half where that atom is much the lighter. Reactants and products are each at their lowest found, and apart, from runs that aren't among those timed here. Atoms count as bonded within 1.22 times the sum of their covalent radii plus 0.1 Å, and hollows of different stacking aren't told apart.", "search": "The learned potential PET-MAD began 18 scans and 40 guesses with the bonds half made, and refined the lowest, which it also tried at 24 other places. Another learned potential climbed from 32 copies of the lowest tops. DFT tried 2 of the lowest paths, and a lower one may exist. Moves between sites and conformers are taken to be faster than the step. One calculator jumped between all these structures, which is the likely cause of any warning on its trajectory's energy.", "known_errors": ["Against 15 barriers of small molecules on Ru, Rh, Ir and NiAl, derived from measurements (three are those of functionals that match molecular beams, one of them RPBE), the mean absolute error was 0.41 eV (46% of the mean size) in rev-vdW-DF2, 0.50 (55%) in r²SCAN+rVV10, 0.35 (39%) in optB88-vdW and 0.16 (18%) in RPBE. On average rev-vdW-DF2 put the 7 from the gas 0.56 eV (77%) too low, the 5 splittings on the surface 0.29 eV (31%) too low and the 3 recombinations 0.28 eV (22%) too high. In rev-vdW-DF2, 29 differences between them of over 0.2 eV (0.87 on average) were 58% off, and 86% had the right sign. So rev-vdW-DF2 missed our pass mark (0.2 eV and 25%, with differences under 50% off and 85% right in sign). RPBE met it. Trends between faces are barely tested. No measured case had a halogen, a precursor or a large ligand, or was on Mo or a silicide.", "No measured case had B, Si, P, a bare cluster or a C–C scission, and the error in an energy of formation grows with each atom.", "A random 162 steps were searched again on PET-MAD alone, about three times as hard and from another seed. In rev-vdW-DF2 its top was over 0.1 eV lower (about 14% of a typical barrier) in 24, and that much higher in 11. Only 10 of the lower ones were converged saddles that lead to the products, and those were at most 0.5 eV lower.", "As a test of the program alone, VASP made r²SCAN+rVV10 single points on the same structures for 1099 steps of smaller fragments without spin. Its barriers differed from our DFT code's by a mean 0.004 eV (0.6% of their mean size), and by at most 0.03."], "outcome": "The top is a saddle that was converged on DFT's forces, with a negative curvature along its mode. DFT relaxations from its two sides gave the structures before and after it. Those could stop at 0.05 eV/Å, so either may be a shelf and no true minimum.", "top_above_the_reactants_eV": {"rev-vdW-DF2": 0.83, "r²SCAN+rVV10": 0.9, "optB88-vdW": 0.84, "RPBE": 0.76, "range": "0.14 eV, 17% of their mean size (0.07 eV without RPBE)"}, "reaction_energy_eV": {"rev-vdW-DF2": -0.31, "r²SCAN+rVV10": -0.36, "optB88-vdW": -0.33, "RPBE": -0.43, "range": "0.12 eV, 34% of their mean size (0.05 eV without RPBE)", "signs": "agree"}, "rates": {"about": "By transition-state theory, at kT/h over the highest in free energy of the top and the two sides, with no tunnelling, diffusion or count of equivalent paths. Where two fragments meet, a constant is per site, and is to be multiplied by both coverages. The adsorbate's atoms vibrate harmonically on a rigid slab, with imaginary modes and those under 50 cm⁻¹ raised to that, which understates the entropy of what is loosely bound.", "°C": [200, 300, 400], "forward": {"rev-vdW-DF2_zero_point_change_to_the_top_eV": -0.03, "rev-vdW-DF2_prefactor_over_the_top_at_300_°C_per_s": "8.4e+12", "log10_rate_constant_per_s": {"rev-vdW-DF2": [4.4, 5.9, 7.0], "r²SCAN+rVV10": [3.7, 5.3, 6.5], "optB88-vdW": [4.3, 5.8, 6.9], "RPBE": [5.2, 6.6, 7.5], "range": [1.5, 1.3, 1.0], "range_without_RPBE": [0.7, 0.6, 0.5]}}, "backward": {"rev-vdW-DF2_zero_point_change_to_the_top_eV": -0.03, "rev-vdW-DF2_prefactor_over_the_top_at_300_°C_per_s": "9.3e+12", "log10_rate_constant_per_s": {"rev-vdW-DF2": [1.1, 3.2, 4.7], "r²SCAN+rVV10": [-0.1, 2.2, 3.8], "optB88-vdW": [0.7, 2.9, 4.4], "RPBE": [0.6, 2.8, 4.3], "range": [1.2, 1.0, 0.9], "range_without_RPBE": [1.2, 1.0, 0.9]}}}, "in_rev-vdW-DF2": {"apart": {"SiN*": "N to 1 Ni and 2 Si; Si to 2 Ni and 3 Si", "N*": "N to 3 Si", "Si*": "Si to 2 Ni and 3 Si"}, "along_the_path": {"before": {"eV_against_the_top_on_the_structures_mesh": -0.79, "parting_N1–Si2_Å": 1.81, "bonded": "N to 1 Ni and 2 Si; Si to 2 Ni and 3 Si"}, "top": {"eV_against_the_top_on_the_structures_mesh": 0.0, "parting_N1–Si2_Å": 2.49, "bonded": "N to 2 Si; Si to 2 Ni and 3 Si"}, "after": {"eV_against_the_top_on_the_structures_mesh": -1.28, "parting_N1–Si2_Å": 3.37, "bonded": "N to 3 Si; Si to 3 Ni and 3 Si"}}, "at_the_top": {"bonds_to_the_slab_Å": {"N1–Si(s)": [1.73, 1.77], "Si2–Si(s)": [2.33, 2.38, 2.47], "Si2–Ni(s)": [2.5, 2.54]}, "bader_charge_e": -1.75, "bader_charges_e": {"N1": -1.86, "Si2": 0.11}, "work_function_eV": {"clean": 4.92, "with_it": 4.96}, "d_band_centre_of_the_bonded_atoms_when_clean_eV": -2.1, "largest_move_of_a_slab_atom_Å": 0.36, "wavenumbers_cm-1": "293i 163 236 316 441 693", "structure_Å": "N1 0.00 0.00 0.46; Si2 -0.67 -2.39 0.51; Si(s) -1.35 -0.32 -0.63; Si(s) 1.59 0.16 -0.22; Ni(s) 0.62 -1.57 -1.52; Si(s) -1.85 -4.32 -0.23; Ni(s) -3.06 -2.17 -0.18; Si(s) 1.51 -3.11 0.12"}}, "notes_on_the_results": {"doubts": ["The minimum just after the top lies 0.22 eV below the products apart, so the way back from there is that much higher."]}, "run_times": ["a search for a fragment's poses with the learned potential PET-MAD (92 atoms): 185 s on 16 vCPUs (Intel Xeon).", "a search for a step's saddles with the learned potential PET-MAD (92 atoms): 332 s on 16 vCPUs (AMD EPYC).", "rev-vdW-DF2 search for a saddle and its ends in our DFT code, with the learned potential PET-MAD choosing the steps (92 atoms): 696 s on 16 vCPUs (AMD EPYC).", "rev-vdW-DF2 relaxation of a slab in our DFT code (90 atoms): 40 s on 16 vCPUs (AMD EPYC).", "rev-vdW-DF2 single point on a slab in our DFT code, with a search for lower electronic states, 3 runs (90 to 92 atoms): 17 to 251 s each on 16 vCPUs (AMD EPYC).", "r²SCAN+rVV10 single point on a slab in our DFT code, with a search for lower electronic states, 2 runs (90 to 92 atoms): 106 to 430 s each on 16 vCPUs (AMD EPYC, Intel Xeon).", "optB88-vdW single point on a slab in our DFT code, with a search for lower electronic states, 2 runs (90 to 92 atoms): 37 to 55 s each on 16 vCPUs (AMD EPYC, Intel Xeon).", "RPBE single point on a slab in our DFT code, with a search for lower electronic states, 2 runs (90 to 92 atoms): 27 to 49 s each on 16 vCPUs (AMD EPYC, Intel Xeon).", "searches for saddles and their ends with a learned potential, and not DFT (92 atoms): 20 s on one shared H100.", "rev-vdW-DF2 force constants of an adsorbate by finite differences in our DFT code (92 atoms): 510 s on 16 vCPUs (Intel Xeon)."]}